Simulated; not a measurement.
{"formula": "La3CrWO6S3", "space_group": "P6_3/m", "property": "vacancy", "of": {"defect": "O vacancy", "charge": 0}, "method": {"name": "r²SCAN supercell, relaxed in a fixed cell", "program": "dft", "known_error": "In 25 pure metals the vacancy's energy was 0.3 eV from the measured one on average and up to 1.1 eV off, and O's in twelve oxides 0.8 eV and up to 1.9; no alloy or metallic compound was checked, and of magnetic compounds only two oxides, whose O vacancies were 0.3 and 0.9 eV too high."}, "notes": ["It is in an antiferromagnetic supercell of 84 atoms that repeats every 11.0 Å.", "In the compound the chemical potential of O is at most its element's, and wherever it is lower, the vacancy costs less by as much.", "Only the neutral defect was calculated, though in a crystal with a gap a charged one may cost less.", "The values leave out spin–orbit coupling.", "The remaining notes are on the crystal's structure and ground state.", "r²SCAN can choose the wrong magnetic order, or give one to a crystal that really has none."], "caution": "The crystal's structure or ground state is in some doubt; see the notes after the results.", "structure": {"cell": {"a": 9.455, "c": 5.553}, "sites": [["La", "6h", 0.4081, 0.0889, 0.25], ["Cr", "2b", 0, 0, 0], ["W", "2c", "1/3", "2/3", 0.25], ["O", "12i", 0.1631, 0.5284, 0.0265], ["S", "6h", 0.0442, 0.8199, 0.25]], "relaxed_in": "r²SCAN", "starting_structure": "a calculated one from the Materials Project"}, "values": {"formation_energy_with_its_atom_put_in_its_element_eV": 5.32, "the_same_with_no_atom_moved_eV": 5.6, "element_as": "O₂ molecules", "change_of_net_moment_muB": 0.0}, "ground_state": {"method": "r²SCAN", "program": "dft", "energy_above_hull_meV_per_atom": 0, "magnetic_order": "antiferromagnetic"}, "notes_on_the_results": {"notes": ["Relaxing moves the nearest atom, W, by 0.13 Å outwards.", "The crystal's gap in r²SCAN is 1.95 eV, and the vacancy leaves 1.0 electrons in it, about 1.2 eV above the valence band, and 1.0 electrons in levels about 0.2 eV under the conduction band. Further filled levels lie up to about 0.3 eV above the valence band. In so small a cell, the vacancy's energy can lie 0.5 eV from a lone one's.", "A learned potential (PET-OMat) gave DFT its first guess, and found no other low minimum by pushing the atoms around this vacancy.", "The remaining notes are on the crystal's structure and ground state.", "Without a U, the gap in r²SCAN of a compound with moments on an open d shell can be several times too narrow."]}, "run_times": {"this_property": ["The learned potential PET-OMat, relaxations of a supercell with a vacancy (83 atoms, 1 defect position): 49 s on 16 vCPUs (AMD EPYC).", "r²SCAN relaxation in a fixed cell, 2 runs (2×2×2 k-mesh, spin-polarised): 2.5 min (84 atoms, 5 steps) and 5.8 min (83 atoms, 9 steps) on 16 vCPUs (Intel Xeon).", "r²SCAN single point, 3 runs (spin-polarised): from 24 s (28 atoms, 81 k-points) to 5.6 min (83 atoms, 3×3×3 k-mesh) on 16 vCPUs (Intel Xeon), summing to 8.3 min.", "r²SCAN single point (28 atoms, 24 k-points, spin-polarised): 41 s on 4 vCPUs (Intel Xeon).", "Together these used 4.7 vCPU-hours.", "Its runs, timed or not, include those on the perfect crystal, but not any shared ones behind its element's energy."]}}